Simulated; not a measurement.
{"subject": "GaSb with Ge on 3.12% of the Sb sites (5.5×10²⁰ cm⁻³)", "series": ["Dopants on 3.12% of the Sb sites of GaSb (5.5×10²⁰ cm⁻³)", "Ge on Sb in GaSb"], "host": {"name": "GaSb", "space_group": "F-43m", "conventional_vectors_ang": {"a": [0.0, 0.0, -6.105], "b": [0.0, 6.105, 0.0], "c": [6.105, 0.0, 0.0]}, "about": "Its lattice was relaxed beforehand in our DFT code, with r²SCAN+rVV10.", "conduction_edge_at": "Γ", "valence_edge_at": "Γ"}, "cell": {"about": "One neutral dopant in a periodic cell with the undoped lattice, so the dopants form an ordered array, all of them substitutional, with no pairs, clusters or compensating defects. It doesn't show whether so much can be dissolved, or how much of it would be active in a real sample. In particular, one neutral dopant can't form a negative DX centre by taking another's electron.", "formula": "Ga32Sb31Ge", "nearest_dopants_apart_ang": 12.2, "vectors_ang": [[12.209, 0.0, 0.0], [0.0, 12.209, 0.0], [0.0, 0.0, 12.209]]}, "structure": {"method": "r²SCAN in VASP 6.6.1 (our patched build), on a k-mesh of 3×3×3, through Γ, with our own optimiser. PBEsol first relaxed 6 starts with no symmetry in a cell of 64 atoms: the dopant on its site, with its neighbours moved out or in, with a bond broken in either of two ways, and shaken. r²SCAN then relaxed the lowest few there, each with the symmetry that it nearly had, and the best once more with no symmetry and a bond stretched. A form with less symmetry is taken only if it's lower by about 0.03 eV. In r²SCAN, a dopant whose valence differs from the replaced atom's began with a moment, and unless one is given lost it, or was lower without it. A hybrid's own relaxation, which wasn't run, might trap a carrier that this leaves free.", "site": "Sb site, beside 4 Ga", "point_group": "-43m", "keeps_the_site's_symmetry": true, "dopant's_move_ang": 0.0, "bonds_ang": ["Ga 2.458", "Ga 2.458", "Ga 2.458", "Ga 2.458"], "the_replaced_atom's_bonds_ang": ["Ga 2.643", "Ga 2.643", "Ga 2.643", "Ga 2.643"], "atoms_near_the_dopant_ang": ["Ge 0.000 0.000 0.000", "Ga -1.419 1.419 1.419", "Ga -1.419 -1.419 -1.419", "Ga 1.419 1.419 -1.419", "Ga 1.419 -1.419 1.419"]}, "lattice_strain": {"method": "r²SCAN in VASP 6.6.1 (our patched build): the doped cell's stress, less the undoped cell's and corrected for the plane waves' cutoff and the forces left on its atoms, over the host's stiffness. This is the strain that would free the cell, to first order, averaged over the dopant's orientations. It includes the free carriers' own effect. The bands below are at the undoped lattice, and the gap's further change is the undoped host's under this strain, in r²SCAN.", "known_error": "Against measured lattices, for 17 dopants in Si, Ge, diamond, GaAs, GaSb and two oxides, the median error in the strain over the dopants' density was 0.25 Å³, or 9%, with every sign right, which passed our check. In those oxides, Nb's in SrTiO₃ was 1% too large, and Sn's in In₂O₃ 37% too small. It has no layered host.", "mean_linear_strain_percent": -0.24, "linear_strain_over_the_dopants'_density_ang3": -4.37, "gap's_further_change_eV": 0.055}, "bands": {"method": "Each method is a self-consistent run in VASP 6.6.1 (our patched build) on the structure above, with a Gaussian smearing of 0.08 eV and no spin–orbit coupling. Our own script unfolds its orbitals by projecting them on the host's Bloch states. A doped cell's band edge is where most of the weight of the host's edge state has gone, so the dopant's own states may lie in the gap beyond it. Where the dopant splits degenerate states, an edge or valley is the mean of those that fold onto one k-point of the cell. Changes are from the same cell with no dopant, and an edge's own shift is against the mean potential at the cores of the host's atoms beyond the dopant's neighbours. A share on an atom is that of the weight within all the atoms' spheres. Carriers count as free where over half of their orbital (or 35%, if that gives a whole number of them) lies on the host's few states nearest the edge, or nearly all on its nearest dozen, and the edge itself holds some. Two filled orbitals that share one such state evenly count as one. The plane waves reach 430 eV, with the PAW files Ga_d_GW, Ge_d_GW and Sb_GW. The undoped host's Fermi surface for that many carriers comes from fine k-meshes of its primitive cell, in the same method, at 0 K, and gives the rigid bands' values. The unfolded band's shift and slope at 4 pairs of k-points then give the values with the dopant, and those with the same carriers in a uniform background in its place. Those points lie away from the array's Bragg planes, on HSE06's surface for the nearest of 0.5, 1, 2 or 3 carriers in the cell. An ordered array also slows an orbital just by mixing in the host's states that it folds nearby, as a random alloy wouldn't. So the slope is divided by that which the same mixture of up to 14 of the nearest would have in the rigid bands. The Fermi level and the edges keep the array's repulsion between those states, except among nearly level ones, whose mean is taken. The optical mass is ne²/ε₀ωp², with ωp unscreened, so a measured plasma edge lies lower by about √ε∞. It has no enhancement by phonons. None of these functionals has the carriers' dynamical screening, which narrows a real doped crystal's gap, and only the hybrid has part of their exchange. The absorption edge is the lowest vertical transition that the carriers don't block, whether or not it's allowed, with no excitons or band tails. The band that holds no carriers is taken to shift as its edge does. The array folds host states near the valence edge onto each other, and the dopant's self-consistent potential mixes them. The scattering potential is the root-mean-square matrix element between those that first become nearly level, about 0.30 eV from the edge and 0.52 Å⁻¹ apart, times the cell's volume. Where a second band is nearly level at the same wavevector, the mean includes the element with it too, which may be zero by symmetry. In the Born approximation the rate of scattering between them goes as its square. It isn't a mobility, and says nothing of scattering between other states. It's left out where the dopant mixes them strongly with further levels.", "known_error": "The masses missed our check against measured plasma energies: for 10 pairs of host and dopant, HSE06's median error was 32%, and the meta-GGAs' 19 to 34%. In HSE06, Mo in In₂O₃ got no mass, and counts as a miss. P in Ge was within 1%, Sn in In₂O₃ about 10% too light, C in GaAs 45% too heavy, and Nb in SrTiO₃ 65% too light. Two labs' masses for Al in ZnO themselves differ by a factor of 1.8. The rise of the absorption edge, or of the Fermi level over the valence edge, missed our check: for 10 donors in oxides and GaN, HSE06's was always above the measured one, by a median of 0.24 eV, or 82%, and the meta-GGAs' by 0.23 to 0.29 eV. It had the right order in 39 of the 41 pairs of one lab's samples that differ by over 0.05 eV. The gap's narrowing by carriers missed our check: for Si in β-Ga₂O₃ and Zn in GaAs, HSE06 gave only about 12% of that inferred from measurements, and the meta-GGAs about 5%. In our tests on F in ZnO and Al in Si, a cutoff of 620 eV with finer grids moved the meta-GGAs' change of gap, Fermi level and mass by at most 1%. For Al in 54 atoms of Si, a finer k-mesh moved HSE06's by 3%, 1% and under 1%. The array's shape matters. For 147 dopants in two shapes of cell, scaled to one concentration, r²SCAN's change of gap differed by a median of 0.012 eV (28% of it), and for one in ten by over 0.04 eV, or more than its own size. Between two shapes of cell, for 120 donors and acceptors in r²SCAN, the dopant's effect on the Fermi level differed by a median of 0.006 eV (2% of its depth), and for one in ten by over 0.04 eV (9%). Its effect on the mass differed by under 4% of the mass for nine in ten. ", "r²SCAN, a meta-GGA": {"k_mesh": "5×5×5, through Γ", "spin": "It was run without spin.", "outcome": "Each dopant gives 1 free hole to the host's valence band, or 5.5×10²⁰ cm⁻³.", "gap_change_eV": -0.033, "conduction_edge": {"shift_eV": 0.022, "weight_kept_percent": 100, "on_the_dopant_percent": 1.8}, "valence_edge": {"shift_eV": 0.055, "weight_kept_percent": 99, "on_the_dopant_percent": 2.1}, "next_valleys": [{"band": "conduction", "at": "L", "from_the_edge_when_undoped_eV": 0.194, "change_eV": 0.012}, {"band": "conduction", "at": "0.81 of the way from Γ to X", "from_the_edge_when_undoped_eV": 0.557, "change_eV": 0.019}], "free_holes": {"with_the_dopant": {"fermi_level_below_the_valence_edge_eV": 0.251, "fermi_level_below_the_conduction_edge_eV": 0.724, "absorption_edge's_rise_eV": 0.425, "optical_mass_in_electron_masses": 0.314, "unscreened_plasma_energy_eV": 1.55}, "undoped_in_a_uniform_background": {"gap_change_eV": 0.001, "fermi_level_below_the_valence_edge_eV": 0.253, "absorption_edge's_rise_eV": 0.461, "optical_mass_in_electron_masses": 0.314, "unscreened_plasma_energy_eV": 1.55}, "undoped_with_rigid_bands": {"fermi_level_below_the_valence_edge_eV": 0.254, "absorption_edge's_rise_eV": 0.461, "optical_mass_in_electron_masses": 0.313, "unscreened_plasma_energy_eV": 1.56, "states_at_the_fermi_level_per_eV_cm3": 3.4e+21}, "rigid_bands'_change_with_spin_orbit_coupling": {"fermi_level's_depth_eV": 0.173, "optical_mass_percent": 29}}, "band_at_the_fermi_surface": {"slope_over_the_undoped_band's": 1.0, "at_each_pair_of_k_points": [1.0, 1.0, 1.0, 1.0], "with_only_the_seven_nearest_put_down_to_the_array": 1.0, "with_the_array's_own_slowing": 0.99, "weight_kept_percent": 99, "on_the_dopant_percent": 2.3, "mostly_in_its_shell": "p", "on_the_replaced_atom_when_undoped_percent": 2.4}, "scattering_potential_for_holes_eV_ang3": 30.0}, "TASK, a meta-GGA made for band gaps": {"k_mesh": "5×5×5, through Γ", "spin": "It was run without spin.", "outcome": "Each dopant gives 1 free hole to the host's valence band, or 5.5×10²⁰ cm⁻³.", "gap_change_eV": -0.03, "conduction_edge": {"shift_eV": 0.033, "weight_kept_percent": 99, "on_the_dopant_percent": 1.8}, "valence_edge": {"shift_eV": 0.063, "weight_kept_percent": 99, "on_the_dopant_percent": 2.2}, "next_valleys": [{"band": "conduction", "at": "L", "from_the_edge_when_undoped_eV": 0.225, "change_eV": 0.007}, {"band": "conduction", "at": "0.81 of the way from Γ to X", "from_the_edge_when_undoped_eV": 0.684, "change_eV": 0.012}], "free_holes": {"with_the_dopant": {"fermi_level_below_the_valence_edge_eV": 0.269, "fermi_level_below_the_conduction_edge_eV": 1.131, "absorption_edge's_rise_eV": 0.443, "optical_mass_in_electron_masses": 0.301, "unscreened_plasma_energy_eV": 1.59}, "undoped_in_a_uniform_background": {"gap_change_eV": 0.001, "fermi_level_below_the_valence_edge_eV": 0.272, "absorption_edge's_rise_eV": 0.476, "optical_mass_in_electron_masses": 0.301, "unscreened_plasma_energy_eV": 1.59}, "undoped_with_rigid_bands": {"fermi_level_below_the_valence_edge_eV": 0.272, "absorption_edge's_rise_eV": 0.476, "optical_mass_in_electron_masses": 0.3, "unscreened_plasma_energy_eV": 1.59, "states_at_the_fermi_level_per_eV_cm3": 3.2e+21}}, "band_at_the_fermi_surface": {"slope_over_the_undoped_band's": 1.0, "at_each_pair_of_k_points": [1.0, 1.0, 1.0, 0.99], "with_only_the_seven_nearest_put_down_to_the_array": 0.99, "with_the_array's_own_slowing": 0.99, "weight_kept_percent": 99, "on_the_dopant_percent": 2.4, "mostly_in_its_shell": "p", "on_the_replaced_atom_when_undoped_percent": 2.4}, "scattering_potential_for_holes_eV_ang3": 33.0}, "LAK, a meta-GGA made for gaps and bonding": {"k_mesh": "5×5×5, through Γ", "spin": "It was run without spin.", "outcome": "Each dopant gives 1 free hole to the host's valence band, or 5.5×10²⁰ cm⁻³.", "gap_change_eV": -0.04, "conduction_edge": {"shift_eV": 0.02, "weight_kept_percent": 100, "on_the_dopant_percent": 1.8}, "valence_edge": {"shift_eV": 0.06, "weight_kept_percent": 99, "on_the_dopant_percent": 2.2}, "next_valleys": [{"band": "conduction", "at": "L", "from_the_edge_when_undoped_eV": 0.126, "change_eV": 0.014}, {"band": "conduction", "at": "0.81 of the way from Γ to X", "from_the_edge_when_undoped_eV": 0.455, "change_eV": 0.023}], "free_holes": {"with_the_dopant": {"fermi_level_below_the_valence_edge_eV": 0.252, "fermi_level_below_the_conduction_edge_eV": 0.975, "absorption_edge's_rise_eV": 0.411, "optical_mass_in_electron_masses": 0.319, "unscreened_plasma_energy_eV": 1.54}, "undoped_in_a_uniform_background": {"gap_change_eV": -0.005, "fermi_level_below_the_valence_edge_eV": 0.254, "absorption_edge's_rise_eV": 0.447, "optical_mass_in_electron_masses": 0.319, "unscreened_plasma_energy_eV": 1.54}, "undoped_with_rigid_bands": {"fermi_level_below_the_valence_edge_eV": 0.255, "absorption_edge's_rise_eV": 0.453, "optical_mass_in_electron_masses": 0.318, "unscreened_plasma_energy_eV": 1.54, "states_at_the_fermi_level_per_eV_cm3": 3.4e+21}}, "band_at_the_fermi_surface": {"slope_over_the_undoped_band's": 1.0, "at_each_pair_of_k_points": [1.0, 1.0, 1.0, 1.0], "with_only_the_seven_nearest_put_down_to_the_array": 1.0, "with_the_array's_own_slowing": 0.99, "weight_kept_percent": 99, "on_the_dopant_percent": 2.4, "mostly_in_its_shell": "p", "on_the_replaced_atom_when_undoped_percent": 2.4}, "scattering_potential_for_holes_eV_ang3": 31.0}, "no_result": {"HSE06": "It wasn't run in this cell."}}, "run_times": ["PBEsol relaxation of a doped cell in VASP, 6 runs (64 atoms): 141 to 275 s each on 16 vCPUs (AMD EPYC, Intel Xeon).", "r²SCAN relaxation of a doped cell in VASP, 2 runs (64 atoms): 679 to 6,395 s each on 32 vCPUs (AMD EPYC).", "r²SCAN bands of the doped cell in VASP (64 atoms): 2,225 s on 32 vCPUs (AMD EPYC).", "r²SCAN stress of the doped cell in VASP (64 atoms): 2,025 s on 32 vCPUs (AMD EPYC).", "r²SCAN stress of the undoped cell in VASP (64 atoms): 1,330 s on 32 vCPUs (Intel Xeon).", "r²SCAN bands of the undoped cell in VASP (64 atoms): 1,388 s on 32 vCPUs (AMD EPYC).", "r²SCAN bands of the undoped cell with carriers in a uniform background in VASP (64 atoms): 1,284 s on 32 vCPUs (AMD EPYC).", "TASK bands of the doped cell in VASP (64 atoms): 1,532 s on 32 vCPUs (Intel Xeon).", "TASK bands of the undoped cell in VASP (64 atoms): 1,499 s on 32 vCPUs (AMD EPYC).", "TASK bands of the undoped cell with carriers in a uniform background in VASP (64 atoms): 1,447 s on 32 vCPUs (AMD EPYC).", "LAK bands of the doped cell in VASP (64 atoms): 1,121 s on 32 vCPUs (Intel Xeon).", "LAK bands of the undoped cell in VASP (64 atoms): 1,318 s on 32 vCPUs (Intel Xeon).", "LAK bands of the undoped cell with carriers in a uniform background in VASP (64 atoms): 1,091 s on 32 vCPUs (AMD EPYC)."]}